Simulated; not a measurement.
{"formula": "NbNiSn", "space_group": "P6_3/mmc", "property": "relaxed structure and formation energy", "method": {"name": "r²SCAN", "program": "dft", "known_error": "On alloys and other crystals with few anions or none in our tests, it missed measured formation enthalpies by 0.05 eV per atom and volumes by 1.5% on average. Its competing phases and elements may have used any of our builds. Put on one zero, their energies agreed within 0.13 meV per atom in nine of ten, but about one magnetic run in fifty ended in another state."}, "notes": ["A learned potential took the relaxation's first steps, and DFT finished it. No distortion of lower symmetry was looked for, except any that an order of spins or orbitals brings, so the crystal may be unstable against one.", "The values with spin–orbit coupling rest on a further run, with no atom moved. All the others leave it out.", "The hull is built from a list of measured and predicted phases of these elements, in the same method. Most of those were relaxed by a learned potential and then loosely by DFT, which in a few left the potential's cell as it was.", "In our tests the cohesive energies of 22 transition metals missed by 0.4 eV per atom on average, and a compound carries its elements' errors in proportion.", "The states at the Fermi level are averaged over about 0.1 eV.", "The formation energy is relative to bcc Nb, ferromagnetic fcc Ni and grey Sn.", "r²SCAN puts grey tin, the reference for Sn, about 0.1 eV per atom too far below white tin, the metal (against the real difference in Mehl et al., arXiv:2010.07168). So a metal's formation energy can be about 0.1 eV too high for each Sn atom, as our fit to measured intermetallics also finds, with a wide scatter. That changes its energy above the hull only where elemental Sn is a competing phase."], "values": {"formation_energy_eV_per_atom": -0.166, "energy_above_hull_meV_per_atom": 122, "cohesive_energy_eV_per_atom": 4.95, "band_gap_eV": 0.0, "states_at_fermi_level_per_eV_per_atom": 0.68, "unenhanced_sommerfeld_coefficient_mJ_per_K2_per_mol_of_atoms": 1.61, "density_g_per_cm3": 9.18, "volume_Å3_per_atom": 16.29, "magnetic_order": "none", "formation_energy_with_spin_orbit_eV_per_atom": -0.166, "band_gap_with_spin_orbit_eV": 0.0, "states_at_fermi_level_with_spin_orbit_per_eV_per_atom": 0.69, "dimensions_of_bonding": 3, "is_polar": false, "nearest_neighbours_Å": {"Ni–Sn": 2.54, "Nb–Nb": 2.91}, "neighbours": {"Nb": "2 Nb at 2.91 Å, 6 Ni at 2.93 Å and 6 Sn at 2.93 Å", "Ni": "5 Sn (3 at 2.54 and 2 at 2.91 Å) and 6 Nb at 2.93 Å", "Sn": "5 Ni (3 at 2.54 and 2 at 2.91 Å) and 6 Nb at 2.93 Å"}, "shortest_distances_of_other_pairs_Å": {"Ni–Ni": 3.87, "Sn–Sn": 3.87}, "lowest_mixture_of_other_formulas": [{"formula": "Nb4Ni5Sn5", "space_group": "I-4", "share_of_atoms": 0.86, "formation_energy_eV_per_atom": -0.295, "structure_is_from": "OQMD"}, {"formula": "Nb3Sn", "space_group": "Pm-3n", "share_of_atoms": 0.105, "formation_energy_eV_per_atom": -0.226, "structure_is_from": "the Materials Project"}, {"formula": "NbNi3", "space_group": "Pmmn", "share_of_atoms": 0.035, "formation_energy_eV_per_atom": -0.281, "structure_is_from": "the Materials Project"}], "energy_above_that_mixture_meV_per_atom": 122}, "structure": {"cell": {"a": 4.402, "c": 5.825}, "sites": [["Nb", "2a", 0, 0, 0], ["Ni", "2c", "1/3", "2/3", 0.25], ["Sn", "2d", "1/3", "2/3", 0.75]], "relaxed_in": "r²SCAN", "before_relaxation": {"source": "a calculated one from the Alexandria database", "space_group": "P6_3/mmc", "cell": {"a": 4.441, "c": 5.863}, "sites": [["Nb", "2a", 0, 0, 0], ["Ni", "2c", "1/3", "2/3", 0.25], ["Sn", "2d", "1/3", "2/3", 0.75]]}}, "notes_on_the_results": {"notes": ["Another structure of this formula, one built by analogy with a form of NbCoSn, in space group F-43m, lies 25 meV per atom below the crystal. That structure has a formation energy of −0.191 eV per atom and 17.8 Å³ per atom, and is listed with 3 atoms in its primitive cell. On its own mesh of k-points, that structure's gap is zero in r²SCAN.", "No lower state came from starting with parallel or opposed spins."]}, "run_times": {"relaxation_and_ground_state": ["The learned potential PET-OMat, first guess at the structure, which DFT may not use (6 atoms): 11 s on 4 vCPUs (AMD EPYC).", "r²SCAN single point, 11 runs: from 13 s (6 atoms, 384 k-points, spin-polarised, light settings) to 64 s (12 atoms, 192 k-points, spin-polarised, light settings) on 4 vCPUs (Intel Xeon), summing to 5.2 min.", "r²SCAN relaxation (6 atoms, 567 k-points, 5 steps): 17 s on 4 vCPUs (Intel Xeon).", "r²SCAN single point with band energies (6 atoms, 567 k-points, bands at 182 k-points): 13 s on 4 vCPUs (Intel Xeon).", "r²SCAN single point with density of states (6 atoms, 245 k-points, 1,960-point k-mesh for the density of states): 22 s on 4 vCPUs (Intel Xeon).", "r²SCAN+SOC single point with density of states (6 atoms, 245 k-points, 1,960-point k-mesh for the density of states): 16 s on 16 vCPUs (Intel Xeon).", "Together these used 29 vCPU-minutes."]}}